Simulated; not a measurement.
{"formula": "Be3Mn4Si3O12S", "space_group": "P-43n", "property": "magnetic ground state among collinear orders", "method": {"name": "r²SCAN+U (U = 1.7 eV on Mn)", "program": "dft", "known_error": "On oxides and halides with a U in our tests, it told rightly whether a magnet has a net moment or is an antiferromagnet in 158 of 184, missed measured ordered moments by 0.3 μB on average, and gave an order to 10 of 11 that really have none. Its competing phases and elements may have used any of our builds. Put on one zero, their energies agreed within 0.13 meV per atom in nine of ten, but about one magnetic run in fifty ended in another state."}, "notes": ["The moments are spins alone, and a site's is that within a sphere whose radius is about 0.4 of its atom's shortest bond.", "In our tests on oxides, the gap in r²SCAN with a U missed measured ones by 0.5 eV on average, and was about as often too wide as too narrow."], "caution": "Some of these results are doubtful; see the notes after them.", "values": {"magnetic_order": "antiferromagnetic", "kind_of_order_is_decided_in_this_method": true, "net_moment_μB_per_formula_unit": 0.0, "site_moments_μB": {"Mn": [4.11, -4.11], "O": [0.03, -0.03]}, "list_of_orders": [{"order": "the ground state's order (spins opposed in 2/3 of the Mn–Mn pairs at 4.01 Å, 2/3 at 4.54 Å and 2/3 at 6.15 Å)", "energy_meV_per_magnetic_atom": -17.3}, {"order": "spins opposed in 2/3 of the Mn–Mn pairs at 4.01 Å, 2/3 at 4.54 Å and 1/3 at 6.15 Å", "energy_meV_per_magnetic_atom": -17.2}, {"order": "spins opposed in 2/3 of the Mn–Mn pairs at 4.01 Å, half at 4.54 Å and 2/3 at 6.15 Å", "energy_meV_per_magnetic_atom": -17.2}, {"order": "spins opposed in 2/3 of the Mn–Mn pairs at 4.01 Å, half at 4.54 Å and 1/3 at 6.15 Å", "energy_meV_per_magnetic_atom": -17.1}, {"order": "parallel spins", "energy_meV_per_magnetic_atom": 0}]}, "structure": {"cell": {"a": 8.296}, "sites": [["Be", "6c", 0.25, 0.5, 0], ["Mn", "8e", 0.171, 0.171, 0.171], ["Si", "6d", 0.25, 0, 0.5], ["O", "24i", 0.0828, 0.3589, 0.6414], ["S", "2a", 0, 0, 0]], "relaxed_in": "r²SCAN+U (U = 1.7 eV on Mn)", "starting_structure": "a calculated one from the Materials Project"}, "ground_state": {"method": "r²SCAN+U", "program": "dft", "energy_above_hull_meV_per_atom": 0}, "notes_on_the_results": {"notes": ["By their coarse meshes of k-points, the list's energies can be several meV off.", "Spins are opposed in 2/3 of the Mn–Mn pairs at 4.01 Å and in 2/3 at 4.54 Å. The spins form alternating (100) layers, 1.3 to 2.8 Å apart.", "This is the lowest state found from 22 collinear starts. The list's distances and energies, per Mn, are from rougher runs with fewer k-points, on the structure relaxed from parallel spins. With the full k-points, and relaxed only where that promised a gain, this state lies 17.2 meV per Mn below parallel spins. Relaxing this order promised next to no gain, so its structure is the one to which the parallel start relaxed. The list leaves out further states, from −17.0 up."]}}